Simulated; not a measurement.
{"title": "The residual resistivity of amorphous W48Si12C40", "composition, at.%": {"W": 47.9, "Si": 12.1, "C": 40.0}, "series": ["The residual resistivity of amorphous W–Si–C with W:Si about 4:1", "The residual resistivity of amorphous W–Si–C with about 40 at.% C"], "method": "The Kubo–Greenwood formula, summed by our own script on the levels and velocities of plane-wave PAW DFT in VASP 6.6.1, in r²SCAN, PBEsol and LDA, all on structures that PBEsol relaxed at 520 eV on 2×2×2 k-points. Each method has one self-consistent run on each cell, on 8 other inequivalent k-points, at 400 eV, with a Gaussian smearing of 0.1 eV and the PBE PAW datasets C, Si and W. The runs have no spin, and no moments were tried. A periodic cell conducts perfectly by itself, so each one's conductivity, as a mean over directions, was summed with an added scattering rate η of 0.1 to 0.5 eV (a Lorentzian's half width), and fitted to 1/(ρ + aη) + cη. The result is the cells' mean ρ, and the extrapolation is our own. The atoms are at rest, so it leaves out phonons, as well as grain boundaries, surfaces, spin–orbit coupling and localisation beyond the cell.", "structures found by": "Three glasses of 140 atoms in a cube were quenched on the learned potential PET-MAD-XS, which has no spin, with every mass set to 40 u. Each random packing was held at 4200 K for 4 ps, cooled to 1260 K at a fixed volume, in 20 ps, and then further at zero pressure. The learned potential PET-MAD relaxed its atoms, and PBEsol then relaxed those and its volume. That is a far faster quench than any real one, and a deposited film may be less dense, differently ordered, partly crystalline or of several phases.", "our tests": "We haven't tested the size of the glass's cell, or the speed of its quench.", "lab check": "This method missed its lab check on glasses. r²SCAN (or PBEsol, for one with moments) was off by a factor of 1.5 on average, where our limit for passing is 1.35, against the measured resistivities of 14 amorphous alloys of transition metals with Si, Al or N. It was too low for 12 of them, and sevenfold too low for the richest in Si. It also put two of Ti with Si in the wrong order, among three pairs that differ only in composition. All were of two elements, only one had N, and none had Cu, Ru, Rh, Ir, B, C, O or two transition metals.", "results": {"r²SCAN": {"the residual resistivity, in µΩ·cm": 183, "the same from each cell alone, µΩ·cm": [201, 180, 170], "the same from η of 0.2 to 0.6 eV, µΩ·cm": 186, "states at the Fermi level, per eV and atom": 0.37}, "PBEsol": {"the residual resistivity, in µΩ·cm": 177, "the same from each cell alone, µΩ·cm": [190, 173, 167], "the same from η of 0.2 to 0.6 eV, µΩ·cm": 179, "states at the Fermi level, per eV and atom": 0.4}, "LDA": {"the residual resistivity, in µΩ·cm": 176, "the same from each cell alone, µΩ·cm": [190, 172, 166], "the same from η of 0.2 to 0.6 eV, µΩ·cm": 178, "states at the Fermi level, per eV and atom": 0.4}}, "the methods' range, as % of their mean": 4, "each element's rough share of the states at the Fermi level within the atoms' spheres, in r²SCAN, %": {"W": 88, "Si": 3, "C": 10}, "the relaxed cells, in PBEsol": {"density, g/cm³": 13.3, "shortest and typical distance from an atom of the first element to the nearest of the second, Å": {"Si–Si": [2.37, 2.61], "Si–C": [1.8, 2.01], "Si–W": [2.4, 2.51], "C–C": [1.35, 2.75], "C–W": [1.96, 2.07], "W–W": [2.56, 2.76]}}, "the first cell": {"vectors, Å": [[11.852, 0.0, 0.0], [0.0, 11.852, 0.0], [0.0, 0.0, 11.852]], "atoms, Å": [["C", 1.64, 5.04, 10.64], ["C", 9.26, 0.95, 9.46], ["C", 4.14, 10.48, 11.36], ["C", 2.61, 8.95, 4.32], ["C", 7.24, 0.62, 7.26], ["C", 10.33, 1.48, 7.08], ["C", 11.21, 7.13, 5.58], ["C", 11.1, 4.63, 0.83], ["C", 7.93, 3.27, 6.09], ["C", 7.05, 2.16, 3.42], ["C", 5.9, 5.4, 8.73], ["C", 1.65, 3.15, 2.36], ["C", 11.71, 2.25, 4.54], ["C", 10.94, 5.92, 9.25], ["C", 8.34, 8.17, 10.34], ["C", 6.95, 4.96, 2.24], ["C", 7.53, 9.36, 10.01], ["C", 3.97, 1.6, 3.79], ["C", 11.76, 10.53, 0.25], ["C", 11.63, 1.62, 11.15], ["C", 2.81, 7.39, 10.21], ["C", 2.92, 1.52, 11.76], ["C", 3.03, 5.27, 3.93], ["C", 10.18, 8.03, 6.01], ["C", 4.84, 10.22, 2.3], ["C", 1.28, 2.75, 8.75], ["C", 1.53, 11.63, 4.15], ["C", 9.55, 6.69, 2.51], ["C", 2.82, 9.27, 7.64], ["C", 10.59, 10.03, 3.9], ["C", 3.25, 6.98, 6.23], ["C", 4.35, 3.26, 9.63], ["C", 0.99, 8.25, 2.06], ["C", 2.03, 10.36, 10.18], ["C", 6.03, 0.53, 10.0], ["C", 9.35, 0.67, 4.2], ["C", 6.68, 7.88, 3.06], ["C", 8.43, 5.98, 5.23], ["C", 11.07, 7.79, 11.83], ["C", 9.46, 3.68, 3.45], ["C", 3.68, 0.98, 8.13], ["C", 5.11, 2.7, 6.57], ["C", 8.88, 9.26, 1.52], ["C", 5.59, 5.04, 4.96], ["C", 2.39, 2.81, 5.78], ["C", 3.82, 9.5, 4.87], ["C", 5.49, 11.66, 4.84], ["C", 6.73, 8.71, 6.03], ["C", 4.14, 7.33, 10.98], ["C", 2.23, 8.02, 1.43], ["C", 5.23, 1.33, 1.45], ["C", 9.68, 6.06, 8.48], ["C", 2.93, 5.16, 7.95], ["C", 11.04, 3.97, 7.63], ["C", 8.39, 2.88, 0.61], ["C", 0.51, 11.21, 7.09], ["Si", 6.07, 9.38, 8.73], ["Si", 5.55, 7.14, 1.7], ["Si", 10.27, 8.62, 10.17], ["Si", 4.12, 10.93, 7.71], ["Si", 8.9, 3.84, 9.79], ["Si", 7.99, 11.72, 0.74], ["Si", 2.03, 4.97, 2.35], ["Si", 9.81, 10.9, 10.64], ["Si", 1.28, 11.23, 1.7], ["Si", 0.69, 6.35, 4.06], ["Si", 11.66, 5.22, 6.22], ["Si", 10.18, 5.47, 11.08], ["Si", 6.06, 6.9, 7.73], ["Si", 7.04, 5.66, 0.13], ["Si", 4.63, 4.44, 0.27], ["Si", 8.53, 8.09, 3.14], ["Si", 9.26, 9.59, 7.71], ["W", 2.27, 5.13, 5.97], ["W", 3.93, 5.4, 9.75], ["W", 11.3, 0.35, 3.52], ["W", 6.58, 2.93, 1.46], ["W", 4.18, 3.48, 4.84], ["W", 3.83, 11.76, 1.06], ["W", 4.94, 1.95, 11.29], ["W", 8.4, 2.19, 7.88], ["W", 11.43, 3.31, 2.65], ["W", 8.84, 10.85, 3.01], ["W", 8.92, 4.8, 1.74], ["W", 0.43, 2.67, 6.55], ["W", 9.2, 4.74, 6.87], ["W", 2.16, 10.54, 6.01], ["W", 0.59, 6.92, 10.41], ["W", 2.67, 6.15, 0.23], ["W", 11.2, 9.92, 5.94], ["W", 10.7, 11.55, 8.31], ["W", 3.48, 0.12, 10.04], ["W", 3.95, 0.99, 6.02], ["W", 0.99, 9.6, 8.48], ["W", 3.61, 11.34, 3.73], ["W", 8.43, 7.23, 6.97], ["W", 7.79, 11.33, 9.01], ["W", 11.54, 6.36, 1.75], ["W", 8.98, 7.4, 0.42], ["W", 10.3, 2.97, 0.04], ["W", 6.26, 7.93, 11.06], ["W", 3.96, 8.86, 0.79], ["W", 8.97, 11.85, 6.1], ["W", 5.76, 9.53, 4.16], ["W", 3.73, 7.23, 4.35], ["W", 3.68, 2.66, 2.04], ["W", 6.25, 0.3, 2.93], ["W", 3.2, 3.1, 7.74], ["W", 0.84, 9.76, 3.66], ["W", 10.15, 5.51, 4.15], ["W", 7.83, 6.22, 9.49], ["W", 0.47, 11.69, 10.46], ["W", 5.61, 1.87, 8.53], ["W", 6.12, 10.71, 11.12], ["W", 7.71, 1.74, 10.73], ["W", 1.28, 9.08, 11.61], ["W", 11.28, 7.56, 7.86], ["W", 8.97, 1.85, 2.47], ["W", 8.6, 9.36, 5.25], ["W", 3.73, 9.21, 9.71], ["W", 1.33, 7.92, 5.8], ["W", 4.98, 4.99, 2.8], ["W", 1.57, 0.75, 8.15], ["W", 1.82, 1.81, 4.03], ["W", 10.6, 0.29, 0.88], ["W", 9.78, 2.44, 5.15], ["W", 7.48, 4.24, 4.21], ["W", 6.49, 6.91, 4.97], ["W", 10.95, 9.31, 1.62], ["W", 6.83, 9.44, 1.6], ["W", 1.16, 1.7, 0.92], ["W", 6.29, 4.32, 6.87], ["W", 4.64, 8.54, 6.71], ["W", 0.86, 4.8, 8.6], ["W", 11.0, 2.25, 9.04], ["W", 6.65, 1.68, 5.47], ["W", 2.39, 3.13, 10.47], ["W", 6.41, 10.8, 6.49], ["W", 2.42, 7.16, 8.13], ["W", 6.3, 4.04, 10.19]]}, "notes_on_the_results": {"doubts": ["Up to 12 of a cell's light atoms ended within 1.6 Å of another, and so are bonded to each other."]}, "run_times": ["melting and quenching, on the learned potential PET-MAD-XS, 3 runs (140 atoms): 1,521 to 1,550 s each on 4 vCPUs (AMD EPYC).", "relaxations with the learned potential PET-MAD, and not DFT, 3 runs (140 atoms): 35 to 63 s each on 4 vCPUs (AMD EPYC).", "PBEsol relaxation, in VASP, 8 runs (140 atoms): 267 to 2,089 s each on 32 vCPUs (AMD EPYC, Intel Xeon).", "r²SCAN single point with optical matrix elements, in VASP, 3 runs (140 atoms): 609 to 835 s each on 32 vCPUs (AMD EPYC, Intel Xeon).", "PBEsol single point with optical matrix elements, in VASP, 3 runs (140 atoms): 571 to 778 s each on 32 vCPUs (AMD EPYC).", "LDA single point with optical matrix elements, in VASP, 3 runs (140 atoms): 343 to 531 s each on 32 vCPUs (AMD EPYC, Intel Xeon)."]}